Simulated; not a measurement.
{"formula": "C9H15NOS", "space_group": "P-1", "property": "refractive index and optical absorption", "method": {"name": "r²SCAN+rVV10 by independent particles, moved to HSE06's gap, without excitons, local fields, phonons or spin–orbit coupling", "program": "dft", "known_error": "In our tests on three crystals of molecules or rare-gas atoms the refractive index was 6 to 9% too high, partly because their relaxed cells are denser than the measured ones."}, "notes": ["Local fields, which are strong in a molecule or a molecular ion, would lower the index most along its bonds, and can halve the birefringence, though they hardly changed a carbonate's.", "The onsets rest on HSE06's gap, which is too narrow in such crystals, and leave out excitons, which lower a real edge and so take back much of that error, or reverse it. In our two tests, that gap lay 0.3 and 0.4 eV above the measured edge of absorption.", "Coordinates of k are in the reciprocal axes of the conventional cell.", "The remaining notes are on the crystal's structure and ground state.", "In a crystal of molecules, the gap in r²SCAN+rVV10 was typically 35 to 45% narrower than by G₀W₀ in our tests."], "structure": {"cell": {"a": 5.919, "b": 7.33, "c": 11.446, "alpha": 95.9, "beta": 104, "gamma": 106.15}, "sites": [["C", "2i", 0.0282, 0.22, 0.4545], ["C", "2i", 0.0539, 0.8136, 0.9005], ["C", "2i", 0.0632, 0.7872, 0.77], ["C", "2i", 0.1851, 0.7419, 0.5932], ["C", "2i", 0.2358, 0.7331, 0.9807], ["C", "2i", 0.2454, 0.7756, 0.1149], ["C", "2i", 0.2381, 0.747, 0.7214], ["C", "2i", 0.3472, 0.6911, 0.3137], ["C", "2i", 0.3786, 0.3016, 0.8097], ["H", "2i", 0.1121, 0.2141, 0.5483], ["H", "2i", 0.0586, 0.7431, 0.123], ["H", "2i", 0.1038, 0.9689, 0.936], ["H", "2i", 0.1548, 0.6552, 0.3126], ["H", "2i", 0.1807, 0.5766, 0.9494], ["H", "2i", 0.2426, 0.4097, 0.1266], ["H", "2i", 0.2994, 0.7089, 0.5388], ["H", "2i", 0.2706, 0.1509, 0.7676], ["H", "2i", 0.3007, 0.397, 0.7573], ["H", "2i", 0.3386, 0.9306, 0.1523], ["H", "2i", 0.3634, 0.3286, 0.9025], ["H", "2i", 0.4028, 0.7259, 0.776], ["H", "2i", 0.4173, 0.7947, 0.9681], ["H", "2i", 0.4283, 0.5975, 0.3663], ["H", "2i", 0.4427, 0.8427, 0.3593], ["O", "2i", 0.1894, 0.2678, 0.0922], ["N", "2i", 0.3644, 0.6577, 0.1887], ["S", "2i", 0.1657, 0.1786, 0.3432]], "relaxed_in": "r²SCAN+rVV10", "starting_structure": "a measured one from the Crystallography Open Database"}, "values": {"refractive_index_at_long_wavelengths": 1.71, "electronic_permittivity": 2.93, "refractive_index_at_589_nm": 1.74, "refractive_index_at_589_nm_by_polarisation": {"at 30° from b": 1.62, "at 22° from c": 1.79, "at 15° from a": 1.81}, "birefringence_at_long_wavelengths": 0.171, "birefringence_at_589_nm": 0.19, "abbe_number": 35, "onset_of_direct_absorption_at_1_per_μm_eV": 4.7, "onset_above_band_gap_eV": 0.13, "onset_of_direct_absorption_at_10_per_μm_eV": 5.09, "direct_absorption_at_589_nm_per_μm": 0, "efficiency_of_an_ideal_solar_cell_0.5_μm_thick_by_direct_absorption_percent": 0.0}, "ground_state": {"method": "r²SCAN+rVV10", "program": "dft", "energy_above_hull_meV_per_atom": 153, "magnetic_order": "none"}, "notes_on_the_results": {"notes": ["Every transition is moved up by 0.90 eV, which makes the least direct gap 4.69 eV, as in HSE06. The band gap in HSE06 is 4.56 eV, and without phonons nothing is absorbed between the two.", "The transition across r²SCAN+rVV10's least direct gap, at the zone-boundary point k = (0, 0.5, 0), is weak: its Kane energy 2|p|²/m is 0.53 eV, as a mean over polarisations. The first transition at that point whose mean Kane energy is 1 eV or more lies 0.93 eV higher.", "Some polarisation reaches 1 per μm at 4.69 eV, and at 5.14 eV all of them do, a spread of 0.45 eV. The first polarisation lies at 22° from c and the last at 53° from b, 86° apart.", "Up to 12 eV, the mean ε₂, smoothed by 0.1 eV, has peaks of 1.6 at 5.3 eV, 2.5 at 6.1 eV and 1.7 at 7.9 eV.", "The remaining notes are on the crystal's structure and ground state.", "Its volume ends 8% smaller than in the measured structure from which it began. The calculation leaves out thermal and zero-point expansion."]}, "run_times": {"this_property": ["HSE06 single point with band energies (54 atoms, 18 k-points, bands at 7 k-points): 23 s on 16 vCPUs (AMD EPYC).", "r²SCAN+rVV10 single point with independent-particle optics (54 atoms, 40 k-points, 187 bands, k·p interpolation between the k-points): 52 s on 16 vCPUs (Intel Xeon).", "r²SCAN+rVV10 single point with independent-particle optics (54 atoms, 40 k-points, 1 k-point for the optics, 78 empty bands): 16 s on 16 vCPUs (AMD EPYC).", "Together these used 24 vCPU-minutes."]}}